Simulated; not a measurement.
{"formula": "Mg4Au3Ge", "space_group": "P4/mmm", "property": "Bader charges", "method": {"name": "r²SCAN, with Bader's analysis of the density", "program": "our DFT code", "known_error": "In our tests on over 100 crystals, our DFT code's and VASP's mean charges of an element differed by 0.01 e in the median, and by about 0.3 e at most, in perchlorates, where our DFT code's match a calculation with all the electrons."}, "notes": ["Sites are numbered by element in the order of the structure's list, and are given only where an element's atoms differ by 0.05 e or more.", "A Bader charge is not an oxidation state: in a salt it's usually smaller, and in an alloy it also counts how the atoms share the space.", "Our own script averages the atoms' charges, and gives any maximum of the density on a bond between two like atoms of a non-metal or metalloid to those atoms.", "Electrons between the atoms, as in an electride, count as an atom's unless the density has a maximum there.", "The values leave out spin–orbit coupling."], "structure": {"cell": {"a": 3.239, "c": 13.634}, "sites": [["Mg", "2g", 0, 0, 0.1218], ["Mg", "2g", 0, 0, 0.3649], ["Au", "1c", 0.5, 0.5, 0], ["Au", "2h", 0.5, 0.5, 0.2431], ["Ge", "1d", 0.5, 0.5, 0.5]], "relaxed_in": "r²SCAN", "starting_structure": "a calculated one from the Alexandria database"}, "values": {"mean_charges_e": {"Mg": 1.61, "Au": -1.68, "Ge": -1.41}, "charges_of_unlike_sites_e": {"Au1": -1.62, "Au2": -1.71}, "mean_basin_volumes_Å3": {"Mg": 5.9, "Au": 29.7, "Ge": 30.5}}, "ground_state": {"method": "r²SCAN", "program": "our DFT code", "energy_above_hull_meV_per_atom": 58, "magnetic_order": "none"}, "run_times": {"this_property": ["Our DFT code, r²SCAN single point with Bader charges (8 atoms, 676 k-points): 20 s on 4 vCPUs (AMD EPYC)."]}}